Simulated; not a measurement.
{"subject": "A step of wet etching: the Si–H bond of Si(CH₃)₃–H, attacked in water by OH⁻, with 3 further water molecules", "context": "The cluster is a free molecule that stands for one site of hydrogen-rich SiC or SiCO, with no lattice to hold it. The etchant is met in TMAH, KOH and ammonia baths. Clusters and etchants are crossed systematically, so this needn't be a workable etch, and one step's rate isn't a film's etch rate.", "cluster_smiles": "C[Si:1](C)(C)[H:2]", "etchant_smiles": "[OH-:3]", "numbered_atoms": "1 is the centre, 2 leaves it, and 3 or an atom like it attacks. Protons on N, O, S and halogens are free to move, so the names are of the starting forms.", "total_charge": -1, "method": {"search": "A learned potential (OrbMol-v2), with a correction for the solvent that we fitted to DFT, searched at random for the complexes, intermediates and saddles, with protons passing directly or by way of the other molecules. It kept only paths on which the named etchant breaks the named bond, though a water may bind the centre too, and which leave the cluster's other bonds whole. So an attack by another of the molecules, on another bond or on a capping group may be faster. Most of that search ran on a quicker network that we taught to copy the potential, which then refined the lowest. All structures are closed shells, so no path by way of radicals, or of the solid's own electrons and holes, was searched.", "structures_and_vibrations": "B3LYP-D4 in PySCF, in a C-PCM continuum of water with SMD's radii (but at least 2 Å for metals), then converged the lowest candidates, followed each saddle downhill to both its ends by relaxations in short steps, and gave the vibrations, by differences of its forces. Its basis is def2-SVP on H to F, and def2-TZVP on heavier atoms without the main groups' f functions, with diffuse functions on N, chalcogens and halogens. Every structure, vibration and energy here is from DFT or beyond. ", "energies": "Final energies are single points by PySCF, in the def2-TZVPD basis with density fitting, in SMD's continuum of water at 25 °C, with SMD18's radii for Br and I and at least 2 Å for each metal. Elements past Kr have def2's scalar-relativistic core potentials, and there is no other relativity, no spin–orbit coupling and no counterpoise correction. The second continuum is C-PCM, with 1.2 times the van der Waals radii (1.32 Å for H, and at least 2.4 Å for metals) and no surface tensions. The values in a vacuum are on the same structures. There most ions with two or more negative charges don't bind their last electrons, which only the basis holds in. CCSD(T) is a composite estimate of its basis limit in a vacuum, with ωB97M-V's solvation energy added: Hartree–Fock in quadruple zeta, MP2's correlation extrapolated from triple and quadruple zeta (both by PySCF), and Psi4's DLPNO-CCSD(T) less its local MP2 in triple zeta, with its normal cut-offs, but for a tight one on pairs and looser ones on triples. The bases are jun-cc-pV(n+d)Z for H, B to F and Al to Cl, cc-pwCVnZ for the d block, and aug-cc-pwCVnZ less its highest diffuse shell for the heavier p block, with core potentials from Cu on. The d block's outer cores and the heavier p block's d shells are correlated, and other cores are frozen. On 14 small reactions of ours, the local approximation was 0.014 eV (0.6% of their mean size) from canonical CCSD(T) on average, and at most 0.04 eV (3%), and bound every complex a little too weakly.", "charges_and_bond_orders": "Charges, Wiberg's bond orders (both in intrinsic atomic orbitals) and frontier levels are ωB97M-V's in SMD. Atoms are numbered by their lines in that point's own structure, and angles are in degrees.", "free_energies": "A free energy adds to each method's energy the zero-point and thermal terms of a rigid rotor and harmonic oscillator, with Grimme's free-rotor entropy for soft modes, at 1 mol/L. Each state is the lowest arrangement that was found for it, with no symmetry number or entropy of conformers, so values are for one bond. Changes of conformer and of hydrogen bonds, the moves of protons away from an intermediate's centre or within the reactants' and products' complexes, and a metal's uptake of water are all taken to be fast.", "barriers_and_rates": "The barrier is the largest rise in free energy along the path, from the separate reactants, their complex, or any intermediate that is reached before that rise's top. B3LYP-D4, with estimated thermal terms, judges which minima off the path are so reached. But where such a minimum seemed deep enough to raise the barrier, and its way in lay within about 30 kJ/mol of that top, ωB97M-V at 25 °C settles it for all methods. Every method's barrier is along the path that is lowest by ωB97M-V, which needn't be its own lowest. Rates are Eyring's, with no tunnelling or recrossing. The continuum is that of pure water at 25 °C at every temperature, which is a rough stand-in for a hot or concentrated bath, and its own entropy is counted in the energy. Bringing molecules together costs a gas's entropy here, so a barrier from the separate reactants probably grows too fast with temperature, by roughly 15 kJ/mol in 100 K, and these rates give no reliable activation energy."}, "known_errors": "These calculations missed their check against measurements, in every method. On 31 measured rates of molecules in water, ωB97M-V's barriers are 13 kJ/mol (17%) off on average, which is over a hundredfold in rate. It orders 49 of 53 clearly different pairs of molecules' rates rightly, but its differences are about as far off as the measured ones are large. Against 19 etch rates of Si, Ge and their compounds, each taken as one site's barrier, it's 27 kJ/mol (30%) off, and orders only 16 of 21 clear pairs rightly, so it doesn't predict selectivities. Its 22 activation energies are 30 kJ/mol (51%) too low on average. No molecule tested an oxidation, fluoride's attack on Si, or any bond of Si or Ge but Si–O, and nothing tested HfO₂, ZrO₂, a low-k film or any III–V compound but AlN. For Si–Si and Si–H bonds, ωB97M-V's barriers are 4 kJ/mol (5%) off on average against five etch rates of silicon, in baths with no oxidant. Water's own path also runs in such a bath, so a barrier above water's doesn't mean that this etchant slows the step. In our own tests, three new searches in place of the one, with an earlier and less thorough way of following them up, moved 102 barriers by 4 kJ/mol (6%) on average, 13 of them by over 10, and by at most 26. Converging and vibrating the structures again in a triple-zeta basis on every atom moved 21 smaller cases' barriers by 1.2 kJ/mol (1.4%) on average, and by at most 4. The forces leave out the grid's response. Adding it, on a finer grid, moved 34 structures' free energies by 0.3 kJ/mol on average (0.4% of a typical barrier), and by at most 3.", "separate_reactants": {"about": "The zero of every level is the cluster alone at 1 mol/L, and the etchant together with its waters at 1 mol/L, each in the continuum.", "cluster": {"centre": "Si2", "centre's_charge": 1.24, "centre's_neighbours": [{"atoms": "Si2–H8", "group": "H, which leaves", "length_ang": 1.496, "bond_order": 0.91, "charge": -0.2}, {"atoms": "Si2–C1", "group": "CH₃", "length_ang": 1.874, "bond_order": 0.87, "charge": -0.89, "angle_from_the_leaving_atom": 108}, {"atoms": "Si2–C3", "group": "CH₃", "length_ang": 1.875, "bond_order": 0.87, "charge": -0.89, "angle_from_the_leaving_atom": 108}, {"atoms": "Si2–C4", "group": "CH₃", "length_ang": 1.875, "bond_order": 0.87, "charge": -0.89, "angle_from_the_leaving_atom": 108}], "highest_filled_eV": -10.604, "lowest_empty_eV": 1.305}, "etchant_with_its_waters": {"molecules": "OH⁻ + 3 H₂O", "highest_filled_eV": -9.85}}, "mechanism": "associative: the centre takes a new group, and the bond breaks afterwards", "lowest_path_found": [{"point": "the reactants' complex", "molecules": "SiC₃H₁₀ + OH⁻ + 3 H₂O", "free_energy_at_25_C_kJ_per_mol": {"ωB97M-V": 31.9, "PBE0-D3(BJ)": 31.5, "r²SCAN-D4": 30.9, "LC-ωPBE-D3(BJ)": 33.1, "CCSD(T)": 33.2, "ωB97M-V in C-PCM": 40.5}, "energy_without_thermal_terms_by_ωB97M-V_kJ_per_mol": -19.0, "centre": "Si2", "centre's_charge": 1.23, "centre's_neighbours": [{"atoms": "Si2–H5", "group": "H, which leaves", "length_ang": 1.499, "bond_order": 0.89, "charge": -0.2}, {"atoms": "Si2–C1", "group": "CH₃", "length_ang": 1.874, "bond_order": 0.87, "charge": -0.89, "angle_from_the_leaving_atom": 108}, {"atoms": "Si2–C3", "group": "CH₃", "length_ang": 1.872, "bond_order": 0.87, "charge": -0.89, "angle_from_the_leaving_atom": 108}, {"atoms": "Si2–C4", "group": "CH₃", "length_ang": 1.873, "bond_order": 0.87, "charge": -0.89, "angle_from_the_leaving_atom": 108}], "imaginary_modes_counted_as_real_per_cm": ["81i"]}, {"point": "saddle 1", "what": "Between the two ends of its descents, Si2–O7 forms.", "unstable_mode_per_cm": "142i", "that_mode_mostly_changes": ["Si2–O7"], "free_energy_at_25_C_kJ_per_mol": {"ωB97M-V": 80.4, "PBE0-D3(BJ)": 85.9, "r²SCAN-D4": 81.8, "LC-ωPBE-D3(BJ)": 87.0, "CCSD(T)": 83.5, "ωB97M-V in C-PCM": 86.8}, "energy_without_thermal_terms_by_ωB97M-V_kJ_per_mol": 28.5, "centre": "Si2", "centre's_charge": 1.24, "centre's_neighbours": [{"atoms": "Si2–H5", "group": "H, which leaves", "length_ang": 1.563, "bond_order": 0.74, "charge": -0.3}, {"atoms": "Si2–C1", "group": "CH₃", "length_ang": 1.886, "bond_order": 0.85, "charge": -0.87, "angle_from_the_leaving_atom": 94}, {"atoms": "Si2–C3", "group": "CH₃", "length_ang": 1.888, "bond_order": 0.85, "charge": -0.87, "angle_from_the_leaving_atom": 97}, {"atoms": "Si2–C4", "group": "CH₃", "length_ang": 1.887, "bond_order": 0.85, "charge": -0.87, "angle_from_the_leaving_atom": 96}, {"atoms": "Si2–O7", "group": "OH", "length_ang": 2.337, "bond_order": 0.19, "charge": -0.91, "hydrogen_bonds_accepted": 2, "angle_from_the_leaving_atom": 176}]}, {"point": "intermediate 1", "what": "an adduct", "molecules": "SiC₃H₁₁O⁻ + 3 H₂O", "free_energy_at_25_C_kJ_per_mol": {"ωB97M-V": 70.7, "PBE0-D3(BJ)": 75.4, "r²SCAN-D4": 71.6, "LC-ωPBE-D3(BJ)": 77.2, "CCSD(T)": 71.6, "ωB97M-V in C-PCM": 73.0}, "energy_without_thermal_terms_by_ωB97M-V_kJ_per_mol": 18.1, "centre": "Si2", "centre's_charge": 1.29, "centre's_neighbours": [{"atoms": "Si2–H5", "group": "H, which leaves", "length_ang": 1.631, "bond_order": 0.63, "charge": -0.35}, {"atoms": "Si2–C1", "group": "CH₃", "length_ang": 1.9, "bond_order": 0.82, "charge": -0.87, "angle_from_the_leaving_atom": 89}, {"atoms": "Si2–C3", "group": "CH₃", "length_ang": 1.9, "bond_order": 0.82, "charge": -0.88, "angle_from_the_leaving_atom": 90}, {"atoms": "Si2–C4", "group": "CH₃", "length_ang": 1.901, "bond_order": 0.82, "charge": -0.88, "angle_from_the_leaving_atom": 91}, {"atoms": "Si2–O7", "group": "OH", "length_ang": 1.962, "bond_order": 0.36, "charge": -0.87, "hydrogen_bonds_accepted": 2, "angle_from_the_leaving_atom": 176}]}, {"point": "saddle 2", "what": "Between the two ends of its descents, Si2–H5 breaks.", "unstable_mode_per_cm": "215i", "that_mode_mostly_changes": ["Si2–H5"], "free_energy_at_25_C_kJ_per_mol": {"ωB97M-V": 78.3, "PBE0-D3(BJ)": 81.2, "r²SCAN-D4": 78.0, "LC-ωPBE-D3(BJ)": 84.6, "CCSD(T)": 85.4, "ωB97M-V in C-PCM": 84.8}, "energy_without_thermal_terms_by_ωB97M-V_kJ_per_mol": 31.9, "centre": "Si2", "centre's_charge": 1.47, "centre's_neighbours": [{"atoms": "Si2–H5", "group": "H, which leaves", "length_ang": 2.241, "bond_order": 0.21, "charge": -0.47}, {"atoms": "Si2–C1", "group": "CH₃", "length_ang": 1.882, "bond_order": 0.84, "charge": -0.88, "angle_from_the_leaving_atom": 80}, {"atoms": "Si2–C3", "group": "CH₃", "length_ang": 1.883, "bond_order": 0.83, "charge": -0.89, "angle_from_the_leaving_atom": 82}, {"atoms": "Si2–C4", "group": "CH₃", "length_ang": 1.884, "bond_order": 0.83, "charge": -0.9, "angle_from_the_leaving_atom": 83}, {"atoms": "Si2–O6", "group": "OH", "length_ang": 1.762, "bond_order": 0.59, "charge": -0.9, "hydrogen_bonds_accepted": 1, "angle_from_the_leaving_atom": 175}], "other_imaginary_modes_counted_as_real_per_cm": ["44i"]}, {"point": "intermediate 2", "what": "an intermediate with the bond broken and a new group on the centre", "molecules": "SiC₃H₁₀O + H⁻ + 3 H₂O", "free_energy_at_25_C_kJ_per_mol": {"ωB97M-V": 31.0, "PBE0-D3(BJ)": 30.9, "r²SCAN-D4": 24.3, "LC-ωPBE-D3(BJ)": 37.6, "CCSD(T)": 38.6, "ωB97M-V in C-PCM": 30.7}, "energy_without_thermal_terms_by_ωB97M-V_kJ_per_mol": -22.6, "centre": "Si2", "centre's_charge": 1.58, "centre's_neighbours": [{"atoms": "Si2–H5", "group": "H, which leaves", "length_ang": 3.531, "bond_order": 0, "charge": -0.54}, {"atoms": "Si2–C1", "group": "CH₃", "length_ang": 1.866, "bond_order": 0.84, "charge": -0.91, "angle_from_the_leaving_atom": 143}, {"atoms": "Si2–C3", "group": "CH₃", "length_ang": 1.87, "bond_order": 0.82, "charge": -0.91, "angle_from_the_leaving_atom": 94}, {"atoms": "Si2–C4", "group": "CH₃", "length_ang": 1.87, "bond_order": 0.81, "charge": -0.92, "angle_from_the_leaving_atom": 84}, {"atoms": "Si2–O9", "group": "OH", "length_ang": 1.674, "bond_order": 0.75, "charge": -0.92, "hydrogen_bonds_accepted": 1, "angle_from_the_leaving_atom": 38}]}, {"point": "saddle 3", "what": "Between the two ends of its descents, H23 moves from O8 to H5.", "unstable_mode_per_cm": "836i", "that_mode_mostly_changes": ["H5–H23", "O8–H23"], "free_energy_at_25_C_kJ_per_mol": {"ωB97M-V": 30.8, "PBE0-D3(BJ)": 30.6, "r²SCAN-D4": 19.8, "LC-ωPBE-D3(BJ)": 37.6, "CCSD(T)": 37.6, "ωB97M-V in C-PCM": 23.3}, "energy_without_thermal_terms_by_ωB97M-V_kJ_per_mol": -10.3, "note": "By ωB97M-V, with the thermal terms, it lies under a neighbouring minimum, and so is no barrier from that side.", "centre": "Si2", "centre's_charge": 1.57, "centre's_neighbours": [{"atoms": "Si2–H5", "group": "H, which leaves", "length_ang": 3.379, "bond_order": 0, "charge": -0.53}, {"atoms": "Si2–C1", "group": "CH₃", "length_ang": 1.869, "bond_order": 0.83, "charge": -0.91, "angle_from_the_leaving_atom": 144}, {"atoms": "Si2–C3", "group": "CH₃", "length_ang": 1.872, "bond_order": 0.81, "charge": -0.91, "angle_from_the_leaving_atom": 86}, {"atoms": "Si2–C4", "group": "CH₃", "length_ang": 1.872, "bond_order": 0.81, "charge": -0.92, "angle_from_the_leaving_atom": 93}, {"atoms": "Si2–O8", "group": "OH", "length_ang": 1.665, "bond_order": 0.76, "charge": -0.91, "hydrogen_bonds_accepted": 2, "angle_from_the_leaving_atom": 37}], "other_changing_bonds": [{"atoms": "H5–H23", "length_ang": 1.147, "bond_order": 0.39}, {"atoms": "O8–H23", "length_ang": 1.132, "bond_order": 0.5}], "other_imaginary_modes_counted_as_real_per_cm": ["50i"]}, {"point": "the products' complex", "molecules": "SiC₃H₉O⁻ + H₂ + 3 H₂O", "free_energy_at_25_C_kJ_per_mol": {"ωB97M-V": -71.3, "PBE0-D3(BJ)": -61.7, "r²SCAN-D4": -75.3, "LC-ωPBE-D3(BJ)": -65.6, "CCSD(T)": -74.0, "ωB97M-V in C-PCM": -71.1}, "energy_without_thermal_terms_by_ωB97M-V_kJ_per_mol": -99.1, "centre": "Si2", "centre's_charge": 1.57, "centre's_neighbours": [{"atoms": "Si2–H5", "group": "H₂, which leaves", "length_ang": 3.86, "bond_order": 0, "charge": -0.0}, {"atoms": "Si2–C1", "group": "CH₃", "length_ang": 1.882, "bond_order": 0.79, "charge": -0.92}, {"atoms": "Si2–C3", "group": "CH₃", "length_ang": 1.882, "bond_order": 0.78, "charge": -0.92}, {"atoms": "Si2–C4", "group": "CH₃", "length_ang": 1.882, "bond_order": 0.78, "charge": -0.92}, {"atoms": "Si2–O6", "group": "O", "length_ang": 1.63, "bond_order": 0.88, "charge": -1.02, "hydrogen_bonds_accepted": 3}], "imaginary_modes_counted_as_real_per_cm": ["58i", "46i"]}], "barrier": {"at_25_C_kJ_per_mol": {"ωB97M-V": 80.4, "PBE0-D3(BJ)": 85.9, "r²SCAN-D4": 81.8, "LC-ωPBE-D3(BJ)": 87.0, "CCSD(T)": 85.4, "ωB97M-V in C-PCM": 86.8}, "range_over_the_methods_kJ_per_mol": 6.6, "that_range_as_percent_of_ωB97M-V's_barrier": 8, "by_ωB97M-V_it_runs": "from the separate reactants to saddle 1", "its_parts_by_ωB97M-V_kJ_per_mol": {"energy_in_a_vacuum": -2.8, "the_continuum": 31.3, "zero_point_energy": 5.4, "thermal_enthalpy": 2.1, "minus_T_times_entropy": 44.4}, "the_same_rise_by_the_structures'_B3LYP-D4_kJ_per_mol": 98.2}, "rates": [{"celsius": 25, "barrier_by_ωB97M-V_kJ_per_mol": 80.4, "log10_of_the_rate_per_second_with_1_mol_per_L_of_etchant": {"ωB97M-V": -1.3, "PBE0-D3(BJ)": -2.3, "r²SCAN-D4": -1.5, "LC-ωPBE-D3(BJ)": -2.4, "CCSD(T)": -2.2, "ωB97M-V in C-PCM": -2.4}, "log10_of_the_dilute_rate_constant_from_the_separate_reactants_by_ωB97M-V_L_per_mol_s": -1.3}, {"celsius": 80, "barrier_by_ωB97M-V_kJ_per_mol": 89.3, "log10_of_the_rate_per_second_with_1_mol_per_L_of_etchant": {"ωB97M-V": -0.3, "PBE0-D3(BJ)": -1.1, "r²SCAN-D4": -0.5, "LC-ωPBE-D3(BJ)": -1.3, "CCSD(T)": -1.1, "ωB97M-V in C-PCM": -1.3}}], "net_reaction": {"about": "That bond's reaction with the neutral reagent, between separate molecules in the continuum with no explicit water, each at 1 mol/L but for water, which is pure. Against eight measured equilibria, ωB97M-V's net reactions are 28 kJ/mol (109%) too favourable for the four in which HF replaces a borate's OH, and 6 (47%) off on average for the rest.", "smiles": "C[SiH](C)C + O >> C[Si](C)(C)O + [H][H]", "free_energy_at_25_C_kJ_per_mol": {"ωB97M-V": -78.4, "PBE0-D3(BJ)": -70.2, "r²SCAN-D4": -82.6, "LC-ωPBE-D3(BJ)": -74.2, "CCSD(T)": -76.2, "ωB97M-V in C-PCM": -85.0}, "energy_without_thermal_terms_by_ωB97M-V_kJ_per_mol": -64.7}, "other_saddles_or_held_points": {"about": "These are the structures' own B3LYP-D4 energies, with no thermal terms, above the reactants' complex. None is on the paths above.", "list": [{"between": ["the reactants' complex", "intermediate 2"], "is_a_saddle": true, "energy_kJ_per_mol": 83.2, "changing_bonds_ang": ["Si–H 1.60", "Si–O 1.86"]}]}, "starts_in_the_search": 8940, "series": ["Si–H, with H or CH₃ on the centre, in which what changes is the number of CH₃ groups on the centre", "Si(CH₃)₃–H with each etchant"], "structures_ang": {"the separate cluster": ["C -0.802 -1.274 -0.955", "Si 0.123 0.254 -0.388", "C -0.971 1.323 0.696", "C 1.690 -0.223 0.523", "H -1.103 -1.887 -0.088", "H -1.715 -1.003 -1.512", "H -0.175 -1.900 -1.612", "H 0.505 1.048 -1.597", "H -1.276 0.770 1.601", "H -1.886 1.628 0.161", "H -0.444 2.236 1.018", "H 2.350 -0.835 -0.114", "H 2.254 0.670 0.840", "H 1.449 -0.810 1.425"], "the reactants' complex": ["C -2.890 -0.760 -1.353", "Si -1.272 -0.242 -0.562", "C -1.388 -0.339 1.304", "C -0.792 1.483 -1.111", "H -0.207 -1.194 -1.021", "O 1.571 2.074 2.064", "O 1.640 -2.382 1.064", "O 2.734 -0.006 1.003", "O 2.578 0.081 -1.608", "H -3.169 -1.784 -1.053", "H -3.703 -0.082 -1.044", "H -2.823 -0.732 -2.453", "H -0.435 -0.055 1.778", "H -1.644 -1.359 1.634", "H -2.170 0.346 1.673", "H 0.176 1.784 -0.680", "H -1.553 2.213 -0.786", "H -0.709 1.542 -2.208", "H 0.891 2.330 1.426", "H 0.987 -2.334 0.350", "H 2.077 -1.465 1.061", "H 3.665 -0.045 1.267", "H 2.029 1.265 1.647", "H 2.653 0.056 -0.594", "H 1.756 -0.395 -1.798"], "saddle 1": ["C 0.905 -0.586 1.295", "Si 0.129 -0.462 -0.420", "C 0.371 1.097 -1.457", "C -1.304 -1.590 -0.906", "H 1.250 -1.311 -1.102", "O -2.551 -0.948 2.344", "O -1.488 0.773 0.730", "O 3.636 -0.405 -1.617", "O -0.198 2.866 1.542", "H 1.934 -0.189 1.248", "H 0.990 -1.652 1.569", "H 0.366 -0.063 2.096", "H -0.529 1.726 -1.514", "H 0.677 0.830 -2.482", "H 1.181 1.710 -1.024", "H -1.409 -2.399 -0.162", "H -2.268 -1.065 -0.966", "H -1.104 -2.067 -1.881", "H -2.139 -0.272 1.695", "H -2.392 -1.808 1.931", "H -2.152 1.047 0.081", "H 3.498 0.546 -1.737", "H 2.736 -0.751 -1.426", "H -0.708 2.043 1.208", "H 0.568 2.930 0.955"], "intermediate 1": ["C 0.946 -0.551 1.276", "Si 0.001 -0.350 -0.360", "C -1.301 -1.618 -0.913", "C 0.332 1.128 -1.509", "H 1.165 -1.225 -1.096", "O -2.511 -0.874 2.442", "O -1.343 0.677 0.634", "O 3.508 -0.500 -1.637", "O -0.254 2.876 1.640", "H 1.959 -0.127 1.162", "H 1.081 -1.627 1.486", "H 0.477 -0.085 2.156", "H -1.138 -1.906 -1.965", "H -2.343 -1.276 -0.804", "H -1.189 -2.538 -0.310", "H -0.496 1.854 -1.553", "H 1.226 1.672 -1.152", "H 0.553 0.789 -2.535", "H -2.068 -0.293 1.751", "H -2.425 -1.773 2.093", "H -2.048 0.974 0.040", "H 3.437 0.460 -1.755", "H 2.580 -0.784 -1.422", "H -0.663 2.043 1.252", "H 0.514 3.052 1.078"], "saddle 2": ["C -1.231 0.228 0.987", "Si 0.080 0.552 -0.324", "C -0.400 0.501 -2.144", "C 1.869 0.093 0.044", "H -0.147 -1.669 -0.516", "O 0.156 2.293 -0.064", "O 0.494 -3.053 1.375", "O -2.181 -2.538 -1.527", "O 0.940 2.913 2.468", "H -0.839 -0.434 1.775", "H -1.564 1.166 1.461", "H -2.110 -0.271 0.550", "H -0.142 1.452 -2.641", "H 0.098 -0.319 -2.682", "H -1.489 0.356 -2.251", "H 1.987 -0.146 1.115", "H 2.534 0.945 -0.178", "H 2.213 -0.778 -0.532", "H 0.757 2.754 -0.668", "H 0.314 -2.496 2.147", "H 0.217 -2.473 0.584", "H -1.328 -2.175 -1.101", "H -2.473 -1.821 -2.110", "H 1.586 2.227 2.692", "H 0.659 2.694 1.541"], "intermediate 2": ["C 2.460 1.059 -1.044", "Si 0.695 0.497 -0.818", "C -0.239 0.585 -2.435", "C -0.171 1.534 0.475", "H -1.302 -2.126 0.444", "O 1.714 -1.277 2.350", "O -3.265 -0.772 -0.305", "O -1.066 -1.447 2.829", "O 0.788 -1.092 -0.300", "H 2.493 2.106 -1.390", "H 3.020 0.997 -0.096", "H 2.981 0.438 -1.792", "H -0.293 1.625 -2.798", "H -1.270 0.213 -2.318", "H 0.255 -0.022 -3.212", "H 0.363 1.493 1.439", "H -0.222 2.589 0.157", "H -1.202 1.181 0.642", "H 0.791 -1.320 2.685", "H -2.464 -1.304 -0.009", "H -2.889 0.067 -0.612", "H -1.453 -0.559 2.887", "H -1.200 -1.715 1.864", "H 1.567 -1.222 1.380", "H -0.090 -1.529 -0.022"], "saddle 3": ["C 0.929 0.219 2.308", "Si 0.222 0.745 0.660", "C 1.595 1.213 -0.525", "C -0.939 2.196 0.884", "H -1.422 -0.358 -2.078", "O 1.013 -2.642 -0.752", "O 0.445 -1.521 -3.305", "O -0.618 -0.554 0.045", "O -2.524 -1.649 1.614", "H 0.128 -0.078 3.005", "H 1.614 -0.637 2.190", "H 1.493 1.045 2.773", "H 2.174 2.069 -0.140", "H 1.184 1.495 -1.509", "H 2.290 0.371 -0.677", "H -0.407 3.068 1.302", "H -1.764 1.940 1.570", "H -1.381 2.498 -0.080", "H -1.838 -1.243 1.019", "H 1.079 -0.830 -3.551", "H 0.967 -2.386 -1.697", "H 0.441 -1.954 -0.335", "H -1.024 -0.443 -1.006", "H -3.358 -1.537 1.135", "H -0.299 -1.027 -2.847"], "the products' complex": ["C 2.133 -0.020 1.416", "Si 0.461 0.378 0.648", "C -0.826 0.397 2.021", "C 0.554 2.106 -0.093", "H -2.983 0.753 -1.053", "O 0.074 -0.724 -0.490", "O -2.114 -2.125 -0.173", "O 1.722 -2.689 -0.995", "O -0.446 0.050 -2.932", "H 2.931 -0.021 0.653", "H 2.406 0.721 2.187", "H 2.125 -1.015 1.893", "H -0.909 -0.592 2.503", "H -1.822 0.662 1.627", "H -0.566 1.131 2.802", "H 0.822 2.853 0.674", "H -0.414 2.404 -0.530", "H 1.313 2.156 -0.892", "H 1.106 -1.913 -0.787", "H -2.346 -2.420 -1.065", "H -1.271 -1.579 -0.294", "H -3.040 1.472 -1.298", "H 2.611 -2.308 -0.975", "H -0.245 -0.226 -1.979", "H -1.273 0.548 -2.867"]}, "run_times": ["search by a learned potential (OrbMol-v2) plus a model of solvation (25 atoms): 540 s on 32 vCPUs (AMD EPYC).", "convergence of saddles, with the descents to their ends, by B3LYP-D4 in C-PCM water, in PySCF, 5 runs (25 atoms): 339 to 1,529 s each on 8 vCPUs (AMD EPYC, Intel Xeon).", "relaxation of the lowest candidates by B3LYP-D4 in C-PCM water, in PySCF, 5 runs (25 atoms): 120 to 421 s each on 8 vCPUs (AMD EPYC, Intel Xeon).", "vibrations by B3LYP-D4 in C-PCM water, in PySCF, 7 runs (25 atoms): 352 to 553 s each on 16 vCPUs (AMD EPYC).", "def2-TZVPD single points in PySCF, in four functionals in SMD water, and in ωB97M-V also in C-PCM and a vacuum, 15 runs (2 to 25 atoms): 5 to 588 s each on 4 vCPUs (AMD EPYC, Intel Xeon).", "search by a learned potential (OrbMol-v2) plus a model of solvation, 3 runs (11 to 15 atoms): 20 to 298 s each on 16 vCPUs (AMD EPYC, Intel Xeon).", "relaxation of the lowest candidates by B3LYP-D4 in C-PCM water, in PySCF, 5 runs (2 to 15 atoms): 12 to 108 s each on 4 vCPUs (AMD EPYC).", "vibrations by B3LYP-D4 in C-PCM water, in PySCF, 5 runs (2 to 15 atoms): 4 to 264 s each on 4 vCPUs (AMD EPYC).", "search by a learned potential (OrbMol-v2) plus a model of solvation, 2 runs (2 to 3 atoms): 10 to 13 s each on 4 vCPUs (AMD EPYC)."]}